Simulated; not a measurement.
{"formula": "GdAt3", "space_group": "R-3", "property": "refractive index and optical absorption", "method": {"name": "r²SCAN+rVV10 by independent particles, moved to HSE06's gap, without excitons, local fields, phonons or spin–orbit coupling", "program": "dft", "known_error": "In our test on PbTe, whose gap spin–orbit coupling nearly closes, this method falsely made it a solar cell of 28% efficiency."}, "notes": ["In a magnet one shift for all transitions is crude, and those within an ion's own shell, which colour many such crystals, are missing. Local fields would lower the index and the absorption most for light polarised perpendicular to its layers. In our tests on four layered semiconductors, that index less the one within the layers was 0.2 to 0.6 too high, so a large birefringence may be half the real one, and a small one many times too small or of the wrong sign. If p, d or f levels of At form a band edge, spin–orbit coupling mixes them, which can brighten a weak or forbidden transition, though not one that parity forbids. r²SCAN+rVV10 misplaces the f levels of Gd, so the transitions from or to them are unreliable.", "The onsets rest on HSE06's gap, which is too narrow in such halides, and leave out excitons, which lower a real edge and so take back part of that error. In our tests on five, that gap lay from 1.5 eV under the measured edge of absorption to 0.3 above it.", "The remaining notes are on the crystal's structure and ground state.", "Nearly all the compounds of At from which the hull is built are copies of like elements' compounds, so a missing competing phase is likelier than usual.", "Spin–orbit coupling, left out unless a result names it, is strong in At. In our r²SCAN tests it raised four astatides' formation energies by 0.2 eV per At atom, lowered KAtF₄'s by as much, and narrowed the astatides' gaps by up to 0.9 eV.", "The gap in r²SCAN+rVV10 is typically 20 to 30% too narrow, by our tests.", "With spin–orbit coupling a gap in r²SCAN+rVV10 is usually too narrow, so it needn't be nearer the real one than the gap without.", "r²SCAN+rVV10 can choose the wrong magnetic order, or give one to a crystal that really has none."], "caution": "Some of these results are doubtful; see the notes after them.", "structure": {"cell": {"a": 7.692, "c": 21.4}, "sites": [["Gd", "6c", 0, 0, 0.1663], ["At", "18f", 0.0009, 0.3373, 0.4141]], "relaxed_in": "r²SCAN+rVV10", "starting_structure": "a guess, made by putting other elements into another crystal's structure, with its cell estimated from like compounds, by learned potentials and a fit to DFT's volumes"}, "values": {"refractive_index_at_long_wavelengths": 2.17, "electronic_permittivity": 4.7, "refractive_index_at_589_nm": 2.27, "refractive_index_at_589_nm_by_polarisation": {"across c": 2.28, "along c": 2.25}, "birefringence_at_long_wavelengths": 0.021, "birefringence_at_589_nm": 0.029, "abbe_number": 16, "onset_of_direct_absorption_at_1_per_μm_eV": 3.58, "onset_above_band_gap_eV": 0.46, "onset_of_direct_absorption_at_10_per_μm_eV": 4.33, "direct_absorption_at_589_nm_per_μm": 0, "efficiency_of_an_ideal_solar_cell_0.5_μm_thick_by_direct_absorption_percent": 0.9}, "ground_state": {"method": "r²SCAN+rVV10", "program": "dft", "energy_above_hull_meV_per_atom": 0, "magnetic_order": "antiferromagnetic"}, "notes_on_the_results": {"notes": ["Spin–orbit coupling takes much of r²SCAN+rVV10's gap, so this spectrum, which lacks it, may be far from the real one.", "Every transition is moved up by 1.27 eV, which makes the least direct gap 3.43 eV, as in HSE06. The band gap in HSE06 is 3.12 eV, and without phonons nothing is absorbed between the two.", "The transition across r²SCAN+rVV10's least direct gap, at Γ, is weak: its Kane energy 2|p|²/m is 0.01 eV, as a mean over polarisations (0.00 across c and 0.04 along c). That is summed over the 2 transitions within about 0.03 eV of the lowest. The first transition at that point whose mean Kane energy is 1 eV or more lies 1.12 eV higher.", "The polarisations' onsets lie close together: their spread, from where one reaches 1 per μm to where all do, is 0.04 eV.", "Up to 10 eV, the mean ε₂, smoothed by 0.1 eV, has peaks of 1.1 at 3.9 eV, 7.2 at 4.7 eV, 6.3 at 5.8 eV and 7.1 at 7.2 eV.", "Sunlight (AM1.5G) offers 1.3 mA/cm² above the band gap of 3.12 eV, of which a film 500 nm thick on a mirror, with no reflection at its front, absorbs 0.3 by direct transitions. With only the radiative loss of a perfect absorber with that gap, a film's efficiency would be 0.9%. With so indirect a gap a real film also absorbs with a phonon's help, as silicon does, and could be far more efficient.", "Spin–orbit coupling, which is left out, narrows the band gap by an estimated 0.94 eV, and may move the onsets by as much. The Abbe number would be lower, with the edge so near to blue light. A solar cell's efficiency could be far from this one."]}, "run_times": {"this_property": ["HSE06 single point with band energies (8 atoms, 25 k-points, bands at 3 k-points, spin-polarised): 3.5 min on 16 vCPUs (Intel Xeon).", "r²SCAN+rVV10 single point with independent-particle optics, 2 runs (8 atoms, 100 k-points, spin-polarised): 2.5 min (1 k-point for the optics, 44 empty bands) and 11 min (85 empty bands, k·p interpolation between the k-points) on 16 vCPUs (Intel Xeon).", "Together these used 4.6 vCPU-hours."]}}